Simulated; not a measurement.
{"property": "formation energy and charge levels of a defect in a 2D semiconductor or insulator", "host": "monolayer PdSe₂ (pentagonal)", "formula": "PdSe2", "defect": "H on a site of Se", "symbol": "H_Se", "series": ["Atoms on a site of Se, in monolayer PdSe₂, with what is put in changing", "Monolayers with H on the site of an anion, with the host changing"], "method": "Plane-wave PAW DFT in our DFT code, on a free-standing monolayer that repeats only in its plane, with no symmetry and no vibrations. r²SCAN+rVV10 made 89 rough relaxations in a cell of 48 sites at one k-point, from different sites, remade bonds, random moves and net spins, and from the lowest neutral shapes among 120 relaxations in the learned potential PET-MAD and in another. r²SCAN+rVV10 relaxed the lowest few at each charge in the main cell of 72 sites at Γ, and HSE06, which has no dispersion here, relaxed the lowest few of those, and each charge's shape at the next. r²SCAN+rVV10 also tried HSE06's lowest. rev-vdW-DF2 relaxed only r²SCAN+rVV10's lowest, or failing that HSE06's. Each of these three functionals has its own lattice, which is held. Forces were brought under 0.025 eV/Å. The charges from −2 to +2 were tried. The screened hybrid is a single point on HSE06's structure. It is r²SCAN with a share of exact exchange that follows the sheet's calculated screening, from 7% at short range to 100% at long range. Spin–orbit coupling is only in the values that name it, which are single points with any moment along the normal. Each listed charge's lowest state in the main cell was tested by our DFT code's search for lower electronic states. A charged cell is corrected to a lone defect by our own form of the dielectric-slab correction (after Komsa and others, Phys. Rev. X 4, 031044), with r²SCAN+rVV10's static polarisabilities and the far atoms' potentials.", "lab_check_and_known_error": "This kind missed its lab check for levels, sites and ionisation energies, and passed it for the type of doping. The levels were measured by tunnelling in Mo and W dichalcogenides on substrates, while these sheets are free, and are themselves uncertain by 0.1 to 0.35 eV. With spin–orbit shifts added, HSE06's one-electron levels missed 21 measured depths by 0.30 eV on average (14% of the gap, against a mark of 10%), mostly by being shallower, and ordered 87% of clearly different pairs rightly. Its charge transition levels missed 12 by 0.29 eV (15%), the screened hybrid's by 0.27 (14%), and both ordered only 55% rightly. HSE06 had the measured type of doping in 24 of 26 cases, and the site, shape or spin in 10 of 14, some of them measured on thicker crystals, and two hosts' ionisation energies missed by 3% on average. Before doubtful measurements were set aside those were 25 of 29, 10 of 15 and, for three hosts, 6%. No formation energy was checked against a measurement. In r²SCAN+rVV10, and mostly in Mo and W dichalcogenides, a cell about twice as large moved formation energies and levels by 0.02 eV on average (under 1% of the mean energy or gap), though a shallow carrier's can move by 0.2. In that functional VASP repeated 49 formation energies to 0.02 eV on average (0.7% of their mean size), and 99 levels to under 0.01 eV (0.3% of the gap). In 59 cases from across this kind, a search with three times the starts found an HSE06 state that was over 0.1 eV lower (4% of a typical gap) at 10 of 195 charges, by up to 0.85 eV, though at none in a Mo or W dichalcogenide.", "definitions": "A defect counts as named while its guests stay near their sites and no other atom leaves its own by most of a bond. Other defects of the same atoms, such as swaps, weren't searched in full. Charge transition levels are thermodynamic, between the lowest shapes and spins found at each charge, and include the weakly screened energy of charging a sheet in vacuum. Of the band gaps, only the screened hybrid's and G₀W₀'s have that energy too, so a level just beyond another method's edge (a negative depth) can be inside a free sheet's gap. The screened hybrid's depths can be a few tenths of an eV too large, as its gap is mostly wider than G₀W₀'s and lacks spin–orbit coupling. A substrate or a dielectric would narrow the gap, and make donors and acceptors shallower. A carrier spreads over the cell if its mean weight on the outer half of the atoms is over 60% of that on all. A charge that is only such a carrier isn't counted, and a method that doesn't hold a charge has no value for its levels. A defect that is positive at mid-gap acts as a donor, and one that is negative as an acceptor, while a neutral one may still be a deep trap. There two charges are given where a level lies within 0.1 eV, and a neutral defect's spread carrier counts as given up. The screening length is 2π times the in-plane polarisability. One-electron levels are Kohn–Sham eigenvalues above that method's valence band, aligned by the far atoms with no charge correction. They're among the ten bands on either side of the last filled one, less those that spread over the cell. Without spin or spin–orbit coupling each holds two electrons. HSE06's solid reservoirs have r²SCAN+rVV10's cells, which are scaled to its own minimum unless they hold layers, chains or molecules. In a limit that is rich in one of the host's elements, the monolayer sets the other's, and no further compound is considered. A method in which the monolayer is unstable against its elements has no such limits. Heights count from the bent sheet, and nearest atoms are in Å from the defect's middle, with z along the normal. Moments are Hirshfeld's. A small v is a vacancy.", "notes": ["HSE06 suits metals poorly, so its formation energies that rest on metallic Pd are less sure, though the levels don't rest on that. In HSE06, r²SCAN+rVV10 and rev-vdW-DF2 that metal has a cohesion of about 3.0, 4.4 and 4.0 eV an atom.", "At the charge +2, r²SCAN+rVV10 didn't hold a further hole at the defect.", "In HSE06 the level to the charge -2 lies well inside the conduction band, and isn't listed."], "host_values": {"lattice_constants_Å": {"HSE06": [5.681, 5.846], "r²SCAN+rVV10": [5.642, 5.846], "rev-vdW-DF2": [5.678, 5.882]}, "bonds_in_HSE06_Å": {"Se–Se": [2.37], "Pd–Se": [2.43, 2.44]}, "band_gap_eV": {"HSE06": 2.21, "screened hybrid": 2.8, "r²SCAN+rVV10": 1.61, "rev-vdW-DF2": 1.39, "r²SCAN+rVV10 with spin–orbit coupling": 1.6, "G₀W₀ from r²SCAN, on HSE06's structure": 2.54}, "valence_band_from_the_vacuum_eV": {"HSE06": -5.97, "screened hybrid": -6.3, "r²SCAN+rVV10": -5.61, "rev-vdW-DF2": -5.6, "r²SCAN+rVV10 with spin–orbit coupling": -5.61}, "static_screening_length_in_r²SCAN+rVV10_Å": 28.5, "formation_energy_eV_per_formula_unit": {"HSE06": -1.3, "r²SCAN+rVV10": -0.51, "rev-vdW-DF2": -0.38}}, "formation_energy_when_neutral_eV": {"from H₂ gas and solid Se (P3_121)": {"HSE06": 2.31, "r²SCAN+rVV10": 2.22, "rev-vdW-DF2": 2.07}, "on the two limits": "They are lower bounds, since a guest's own compounds with the host's elements may form first, which can raise them by several eV.", "Se-rich, with H from H₂ gas": {"HSE06": 2.31, "r²SCAN+rVV10": 2.22, "rev-vdW-DF2": 2.07}, "Pd-rich, with H from H₂ gas": {"HSE06": 1.66, "r²SCAN+rVV10": 1.97, "rev-vdW-DF2": 1.88}}, "charge_with_the_Fermi_level_at_mid_gap": {"HSE06": "0", "screened hybrid": "0 or -1", "r²SCAN+rVV10": "0 or -1", "rev-vdW-DF2": "0 or -1"}, "charges_stable_within_the_gap": {"HSE06": [1, 0, -1], "screened hybrid": [1, 0, -1]}, "charge_transition_levels": [{"transition": "(+1/0)", "from_the_vacuum_eV": {"HSE06": -5.17, "screened hybrid": -5.2, "r²SCAN+rVV10": -5.15, "rev-vdW-DF2": -5.26, "r²SCAN+rVV10 with spin–orbit coupling": -5.15}, "above_the_valence_band_eV": {"HSE06": 0.81, "screened hybrid": 1.1, "r²SCAN+rVV10": 0.47, "rev-vdW-DF2": 0.33, "r²SCAN+rVV10 with spin–orbit coupling": 0.46}, "below_the_conduction_band_eV": {"HSE06": 1.41, "screened hybrid": 1.7, "r²SCAN+rVV10": 1.14, "rev-vdW-DF2": 1.06, "r²SCAN+rVV10 with spin–orbit coupling": 1.14}}, {"transition": "(0/-1)", "from_the_vacuum_eV": {"HSE06": -4.67, "screened hybrid": -4.8, "r²SCAN+rVV10": -4.77, "rev-vdW-DF2": -4.83, "r²SCAN+rVV10 with spin–orbit coupling": -4.78}, "above_the_valence_band_eV": {"HSE06": 1.31, "screened hybrid": 1.5, "r²SCAN+rVV10": 0.84, "rev-vdW-DF2": 0.76, "r²SCAN+rVV10 with spin–orbit coupling": 0.83}, "below_the_conduction_band_eV": {"HSE06": 0.9, "screened hybrid": 1.3, "r²SCAN+rVV10": 0.77, "rev-vdW-DF2": 0.63, "r²SCAN+rVV10 with spin–orbit coupling": 0.78}}], "agreement_of_the_methods": "HSE06, r²SCAN+rVV10 and rev-vdW-DF2 agree on the sign of the formation energy from the elements, and span 0.24 eV, or 10% of the largest. HSE06, screened hybrid, r²SCAN+rVV10 and rev-vdW-DF2 agree on its charge at mid-gap, though a level lies close to there. From the vacuum, the 4 functionals' (+1/0) levels span 0.11 eV, or 5% of HSE06's gap. From the vacuum, the 4 functionals' (0/-1) levels span 0.16 eV, or 7% of HSE06's gap.", "states": [{"charge": 1, "method": "HSE06", "net_spin_μB": 0, "structure": "One H lies 2.47 Å inwards and 1.30 Å sideways from a site of Se, with 1 Se at 1.47 Å. From it, that site's other neighbours are 2 Pd at 3.32 and 3.56 Å. Around a taken site of Se, Pd–Se has closed from 3.60 to 2.98 Å and Pd–Se has closed from 3.74 to 3.24 Å.", "Bader_charges_e": ["H -0.05"], "one_electron_levels_in_the_gap_eV": {"HSE06": ["1.41: empty, 52% on Se, 47% on Pd", "1.60: empty, 54% on Se, 46% on Pd"], "r²SCAN+rVV10 with spin–orbit coupling": ["0.90 (×2): empty", "1.03 (×2): empty"]}, "charge_correction_eV": 0.66, "nearest_atoms": ["H 0.39 -0.52 1.62", "Se 0.45 -0.52 0.15", "Pd -2.52 -0.26 0.05", "Pd 0.32 2.72 0.13", "Pd 0.12 -3.04 -0.16", "Pd 2.98 -0.07 -0.08", "Se -1.90 3.34 -0.67", "Se -2.12 -2.46 -0.87", "Se 2.56 2.12 0.83", "Se -3.16 2.00 0.82"]}, {"charge": 0, "method": "HSE06", "net_spin_μB": 1, "structure": "One H lies 0.93 Å beyond the sheet's outer plane of atoms, with 1 Se at 1.47 Å. A site of Se is empty, and around it Pd–Pd is 4.10 Å, against 4.08 Å in the perfect sheet and Pd–Se is 3.08 and 3.46 Å, against 3.60 and 3.74 Å in the perfect sheet. The sheet bends by 0.3 Å across the cell.", "largest_moments_μB": ["Pd 0.43", "Se 0.12", "Se 0.06", "Se 0.05"], "Bader_charges_e": ["H -0.07"], "one_electron_levels_in_the_gap_eV": {"HSE06": ["1.00: up, filled, 55% on Se, 44% on Pd", "1.59: up, empty, 52% on Se, 47% on Pd", "1.57: down, empty, 51% on Se, 48% on Pd", "2.12: down, empty, 51% on Se, 48% on Pd"], "r²SCAN+rVV10 with spin–orbit coupling": ["0.84: filled", "1.05: empty", "1.11: empty", "1.33: empty"]}, "nearest_atoms": ["H 0.40 -0.59 1.52", "Se 0.51 -0.60 0.05", "Pd -2.54 -0.16 0.00", "Pd 0.24 2.86 0.17", "Pd 0.13 -3.03 -0.25", "Pd 2.98 -0.05 -0.10", "Se -1.95 3.45 -0.70", "Se -2.09 -2.36 -0.91", "Se 2.44 2.09 0.87", "Se -3.21 2.09 0.77", "Se 2.36 -3.65 0.55"], "next_states_found": [{"higher_by_eV": {"HSE06": 0.33}, "net_spin_μB": 1, "structure": "One Pd lies 0.62 Å inwards and 0.75 Å sideways from a site of Se, with 1 H at 1.66 Å, 3 Se at 2.40, 2.53 and 2.64 Å and 1 Pd at 2.87 Å. One H lies 0.14 Å outwards and 0.86 Å sideways from a site of Se, with 2 Pd at 1.66 and 1.69 Å. A site of Pd is empty, and around it Se–Se is 3.26 and 3.51 Å, against 3.33 and 3.55 Å in the perfect sheet. Those two sites are 2.43 Å apart. The sheet bends by 0.2 Å across the cell."}]}, {"charge": -1, "method": "HSE06", "net_spin_μB": 0, "structure": "One Pd lies 0.62 Å inwards and 0.77 Å sideways from a site of Se, with 1 H at 1.66 Å, 3 Se at 2.42, 2.54 and 2.63 Å and 1 Pd at 2.85 Å. One H lies 0.15 Å outwards and 0.90 Å sideways from a site of Se, with 2 Pd at 1.66 and 1.69 Å. A site of Pd is empty, and around it Se–Se is 3.47 and 3.83 Å, against 3.33 and 3.55 Å in the perfect sheet. Those two sites are 2.44 Å apart. The sheet bends by 0.2 Å across the cell.", "Bader_charges_e": ["Pd +0.20", "H -0.11"], "one_electron_levels_in_the_gap_eV": {"HSE06": ["0.17: filled, 73% on Se, 26% on Pd", "0.44: filled, 82% on Se, 18% on Pd", "1.97: empty, 52% on Se, 46% on Pd"], "r²SCAN+rVV10 with spin–orbit coupling": ["0.15 (×2): filled", "0.38 (×2): filled", "1.36 (×2): empty"]}, "charge_correction_eV": 0.67, "nearest_atoms": ["Pd -0.24 0.19 0.00", "H 0.87 1.11 0.82", "Pd 2.23 1.60 -0.08", "Se 1.38 -1.80 0.56", "Se -2.54 -0.50 -0.84", "Se -1.21 2.25 -0.84", "Se 1.58 3.78 0.76", "Se -1.36 -3.73 -1.29", "Se 2.84 -0.60 -0.83", "Se -3.89 -2.01 0.46", "Pd -3.42 1.62 -0.08", "Se -0.19 -4.84 0.41", "Pd -0.61 4.48 0.01"], "next_states_found": [{"higher_by_eV": {"HSE06": 0.61}, "net_spin_μB": 0, "structure": "One H lies 0.25 Å outwards and 1.07 Å sideways from a site of Se, with 1 Se at 1.47 Å. From it, that site's other neighbours are 2 Pd at 3.15 and 3.21 Å. The sheet bends by 0.2 Å across the cell."}]}], "lowest_neutral_shapes_of_the_search": [{"method": "r²SCAN+rVV10, roughly, in the small cell", "above_the_lowest_eV": 0.0, "net_spin_μB": 1, "structure": "One H lies 0.54 Å outwards and 1.17 Å sideways from a site of Se, with 1 Se at 1.47 Å. From it, that site's other neighbours are 2 Pd at 3.30 and 3.47 Å. Around a taken site of Se, Pd–Se has closed from 3.58 to 3.06 Å. The sheet bends by 0.2 Å across the cell."}, {"method": "r²SCAN+rVV10, roughly, in the small cell", "above_the_lowest_eV": 0.08, "net_spin_μB": 1, "structure": "One Pd lies 0.62 Å inwards and 0.72 Å sideways from a site of Se, with 1 H at 1.67 Å, 3 Se at 2.41, 2.53 and 2.58 Å and 1 Pd at 2.83 Å. One H lies 0.18 Å outwards and 0.89 Å sideways from a site of Se, with 2 Pd at 1.67 and 1.70 Å. A site of Pd is empty, and around it Se–Se is 3.21 and 3.49 Å, against 3.34 and 3.55 Å in the perfect sheet. Those two sites are 2.43 Å apart. The sheet bends by 0.2 Å across the cell."}, {"method": "r²SCAN+rVV10, roughly, in the small cell", "above_the_lowest_eV": 0.1, "net_spin_μB": 1, "structure": "One H lies 0.82 Å inwards and 0.55 Å sideways from a site of Se, with 1 Se at 1.51 Å. From it, that site's other neighbours are 2 Pd at 2.43 and 2.72 Å."}, {"method": "r²SCAN+rVV10, roughly, in the small cell", "above_the_lowest_eV": 0.11, "net_spin_μB": 1, "structure": "One H lies 0.66 Å inwards and 0.64 Å sideways from a site of Se, with 2 Pd at 1.83 Å. From it, that site's other neighbours are 1 Se at 2.76 Å. Around a taken site of Se, Pd–Pd has closed from 4.06 to 3.52 Å."}], "run_times": ["r²SCAN+rVV10 single point in our DFT code (48 atoms): 26 s on 4 vCPUs (AMD EPYC).", "r²SCAN+rVV10 rough relaxations of the search, up to eight in turn, in our DFT code, 17 runs (48 atoms): 99 to 2,222 s each on 4 vCPUs (AMD EPYC, Intel Xeon).", "relaxations with a learned potential, and not DFT (48 atoms): 3 s on one shared H100.", "relaxations with the learned potential PET-MAD, and not DFT (48 atoms): 92 s on 16 vCPUs (Intel Xeon).", "r²SCAN+rVV10 single point in our DFT code, 6 runs (72 atoms): 35 to 256 s each on 16 vCPUs (AMD EPYC, Intel Xeon).", "r²SCAN+rVV10 relaxation in our DFT code, 13 runs (72 atoms): 86 to 477 s each on 16 vCPUs (AMD EPYC, Intel Xeon).", "HSE06 single point in our DFT code (72 atoms): 16 s on one H100.", "HSE06 relaxation in our DFT code, 11 runs (72 atoms): 14 to 40 s each on one H100.", "HSE06 search for a lower electronic state in our DFT code, 4 runs (72 atoms): 40 to 59 s each on one H100.", "r²SCAN+rVV10 search for a lower electronic state in our DFT code, 4 runs (72 atoms): 204 to 645 s each on 16 vCPUs (AMD EPYC, Intel Xeon).", "screened hybrid single point in our DFT code (72 atoms): 30 s on one H200.", "screened hybrid single point with a search for a lower electronic state in our DFT code, 4 runs (72 atoms): 46 to 111 s each on one H100.", "rev-vdW-DF2 single point in our DFT code (72 atoms): 33 s on 16 vCPUs (AMD EPYC).", "rev-vdW-DF2 relaxation with a search for a lower electronic state in our DFT code, 4 runs (72 atoms): 71 to 644 s each on 16 vCPUs (AMD EPYC, Intel Xeon).", "r²SCAN+rVV10 spin–orbit single point in our DFT code (72 atoms): 17 s on one H100.", "r²SCAN+rVV10 spin–orbit single point with a search for a lower electronic state in our DFT code, 4 runs (72 atoms): 20 to 42 s each on one H100."]}